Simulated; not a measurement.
{"formula": "ScMgAg", "space_group": "Pnma", "property": "plasma frequency and Fermi velocity", "method": {"name": "r²SCAN", "program": "The DFT code and BoltzTraP2 26.3.1", "known_error": "In our tests on 28 metals, its plasma frequencies missed the measured ones by 13% in the median and were mostly too high, most of all in the magnets Fe and FeSn, at 1.7 and 2.6 times the measured."}, "notes": ["BoltzTraP2 interpolated the bands from 948 irreducible k-points. The sums over the Fermi surface are at 300 K, without spin–orbit coupling. The plasma frequency is Drude's, unscreened. All electrons are taken to have one mean free path λ, which isn't calculated. Correlations that make electrons heavier are left out."], "structure": {"cell": {"a": 6.526, "b": 4.552, "c": 8.367}, "sites": [["Sc", "4c", 0.0389, 0.25, 0.1851], ["Mg", "4c", 0.1512, 0.25, 0.555], ["Ag", "4c", 0.2375, 0.25, 0.875]], "relaxed_in": "r²SCAN", "starting_structure": "a calculated one from the Alexandria database"}, "values": {"plasma_frequency_eV": 3.09, "rms_fermi_velocity_1e5_m_per_s": 3.16, "resistivity_times_mean_free_path_1e-16_ohm_m2": 17.7, "lowest_plasma_frequency_eV": 2.63, "highest_plasma_frequency_eV": 3.32, "resistivity_times_mean_free_path_along_best_axis_1e-16_ohm_m2": 16.0, "resistivity_times_mean_free_path_along_worst_axis_1e-16_ohm_m2": 22.5}, "ground_state": {"method": "r²SCAN", "program": "dft", "energy_above_hull_meV_per_atom": 24, "magnetic_order": "none"}, "notes_on_the_results": {"notes": ["The plasma frequency is 3.32 eV along b, 3.28 along a and 2.63 along c, with a root mean square of 3.09. On their own k-mesh, these sums have 0.76 states per eV and atom at the Fermi level.", "The resistivity times λ is 16.0 × 10⁻¹⁶ Ω m² along a, 16.0 along b and 22.5 along c, with a harmonic mean of 17.7.", "The remaining notes are on the crystal's structure and ground state.", "Another structure of this formula, one built by analogy with a form of YMgAg, in space group P-62m, lies 17 meV per atom below the crystal."]}, "run_times": {"this_property": ["r²SCAN single point with band energies, 7 runs (12 atoms, 200 k-points): from 16 s (bands at 60 k-points) to 44 s (bands at 948 k-points) on 16 vCPUs (Intel Xeon), summing to 3.2 min.", "BoltzTraP2, band interpolation and Boltzmann transport, 4 runs (12 atoms, 10 bands): from 4 s (60 irreducible k-points) to 6 s (948 irreducible k-points) on 4 vCPUs (AMD EPYC), summing to 20 s.", "Together these used 52 vCPU-minutes."]}}